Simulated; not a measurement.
{"formula": "AlF3", "space_group": "R-3c", "property": "a dopant's or impurity's charge states, levels and formation energy", "of": {"defect": "B on F's site"}, "series": ["Guests on F's site in AlF3 (R-3c)", "B on F's site in different crystals"], "results": {"r²SCAN": {"method": {"name": "r²SCAN supercell at one k-point, searched from several starting structures in PBEsol, corrected for its size, and set against HSE06's band edges", "program": "VASP 6.6.1 for the supercells and the alignment of the band edges, and our DFT code for the host's permittivities, gap in HSE06 and competing phases, with our own scripts for the search, the relaxations and the size correction", "known_error": "As it's run here, against 16 measured levels of s and p elements on a site (12 in Si or Ge), this method was 0.09 eV off on average, or 7% of the gap (34% at worst), where guessing mid-gap is 31% off. That passed our mark. It gave no value for 2 more. The tests of the method as it's run here weren't blind: the calculation, and our rules for which values count, were refined after results on those cases had been seen, though nothing was fitted to them. Formation energies were checked only for 8 interstitial 3d metals in Si, and were 0.43 eV (16%) from measured ones on average, and mostly too low.", "formation_energies": "They are VASP's, and aren't shifted to our DFT code's, since no repeat in that code gave one. Only one of the host's elements is set by our DFT code's formation energy of the host. VASP's PAW files here are lighter, and on 247 binary compounds such files' formation energies differed from our DFT code's by 2% on average, but by up to 0.6 eV an ion in oxides."}, "values": {"stable_charges": null, "transition_levels": null, "formation_energy_with_fermi_level_at_valence_band_top_eV": null, "formation_energy_with_fermi_level_in_mid_gap_eV": null}}, "HSE06": {"method": {"name": "HSE06 supercell at one k-point, with the atoms relaxed from where r²SCAN left them after a search in PBEsol, and also from where the other hybrid did, and corrected for its size", "program": "Our DFT code, after the semilocal runs in VASP 6.6.1, with our own scripts for the search, the relaxations and the size correction", "known_error": "As it's run here, against 18 measured levels of s and p elements on a site (13 in Si or Ge), this method was 0.08 eV off on average, or 9% of the gap (36% at worst), and mostly too high, where guessing mid-gap is 32% off. That passed our mark. The tests of the method as it's run here weren't blind: the calculation, and our rules for which values count, were refined after results on those cases had been seen, though nothing was fitted to them."}, "values": {"stable_charges": null, "transition_levels": null}}, "DD-RSH-CAM": {"method": {"name": "DD-RSH-CAM supercell at one k-point, with the atoms relaxed from where r²SCAN left them after a search in PBEsol, and also from where the other hybrid did, and corrected for its size", "program": "Our DFT code, after the semilocal runs in VASP 6.6.1, with our own scripts for the search, the relaxations and the size correction", "known_error": "As it's run here, against 16 measured levels of s and p elements on a site (13 in Si or Ge), this method was 0.10 eV off on average, or 10% of the gap (42% at worst), and mostly too high, where guessing mid-gap is 31% off. That passed our mark. It gave no value for 2 more. The tests of the method as it's run here weren't blind: the calculation, and our rules for which values count, were refined after results on those cases had been seen, though nothing was fitted to them."}, "values": {"stable_charges": null, "transition_levels": null}}}, "agreement": "No functional gave this defect settled charges or levels, so there are none to compare.", "explaining_quantities": {"about": "These are for the first supercell, and the charges that came out stable, except those whose energy is only an estimate. Each functional relaxes from the last one's structure, and stops once it's predicted to gain under 8 meV more (16 in r²SCAN, after its first step), so distances may be a few hundredths of an Å off its own minimum, or still the last one's. One k-point can split bonds that should be equal, by as much as 6% for a soft centre in a narrow gap, and so a splitting of that size doesn't show a real distortion. A guest's move off its site may be false too. Orbitals are Kohn–Sham ones at the supercell's one k-point, which misses the band edges, and count from that functional's own valence-band top with no correction for the cell's charge, so they aren't transition levels. The nearest atoms needn't all be bonded.", "host_band_edges_on_r²SCAN's_structure_with_the_mean_potentials_aligned": {"r²SCAN": {"valence_band_top_eV": 0.0, "conduction_band_bottom_eV": 9.08}, "HSE06": {"valence_band_top_eV": -1.18, "conduction_band_bottom_eV": 9.34}}, "r²SCAN": {"moments_and_shares": "within VASP's atomic spheres", "nearest_atoms_of_the_replaced_atom_Å": {"Al": [1.8, 1.8]}, "by_charge": {"+4": {"is_settled": false, "nearest_atoms_Å": {"F": [1.4, 1.4, 1.43, 1.43]}, "guest_off_its_site_Å": 2.1, "largest_move_of_a_host_atom_Å": 1.14, "the_cell's_moment_μB": 0, "highest_filled_orbital": {"eV": 0.34, "percent_on_the_guest": 0}, "lowest_empty_orbital": {"eV": 8.39, "percent_on_the_guest": 3}}, "+2": {"is_settled": false, "nearest_atoms_Å": {"F": [1.36, 1.4]}, "guest_off_its_site_Å": 1.43, "largest_move_of_a_host_atom_Å": 0.68, "the_cell's_moment_μB": 0, "highest_filled_orbital": {"eV": 1.87, "percent_on_the_guest": 44}, "lowest_empty_orbital": {"eV": 7.25, "percent_on_the_guest": 65}}, "+1": {"is_settled": false, "nearest_atoms_Å": {"F": [1.4], "Al": [2.2]}, "guest_off_its_site_Å": 0.88, "largest_move_of_a_host_atom_Å": 0.7, "the_cell's_moment_μB": 1, "moment_on_the_guest_μB": 0.37, "highest_filled_orbital": {"eV": 3.96, "percent_on_the_guest": 56}, "lowest_empty_orbital": {"eV": 6.37, "percent_on_the_guest": 52}}, "0": {"is_settled": false, "nearest_atoms_Å": {"F": [1.58], "Al": [2.08]}, "guest_off_its_site_Å": 0.73, "largest_move_of_a_host_atom_Å": 0.67, "the_cell's_moment_μB": 0, "highest_filled_orbital": {"eV": 5.38, "percent_on_the_guest": 54}, "lowest_empty_orbital": {"eV": 7.79, "percent_on_the_guest": 75}}, "-1": {"is_settled": false, "no_atom_moved_in_this_functional": true, "nearest_atoms_Å": {"Al": [2.02, 2.02]}, "guest_off_its_site_Å": 0.51, "largest_move_of_a_host_atom_Å": 0.38, "the_cell's_moment_μB": 1, "moment_on_the_guest_μB": 0.38, "highest_filled_orbital": {"eV": 6.72, "percent_on_the_guest": 76}, "lowest_empty_orbital": {"eV": 8.38, "percent_on_the_guest": 72}}, "-2": {"is_settled": false, "nearest_atoms_Å": {"Al": [2.12, 2.13, 2.39, 2.48]}, "guest_off_its_site_Å": 1.06, "largest_move_of_a_host_atom_Å": 0.79, "the_cell's_moment_μB": 0, "highest_filled_orbital": {"eV": 5.46, "percent_on_the_guest": 50}, "lowest_empty_orbital": {"eV": 7.55, "percent_on_the_guest": 73}}, "-3": {"is_settled": false, "nearest_atoms_Å": {"Al": [2.06, 2.09, 2.09, 2.22]}, "guest_off_its_site_Å": 1.04, "largest_move_of_a_host_atom_Å": 0.8, "the_cell's_moment_μB": 1, "moment_on_the_guest_μB": 0.31, "highest_filled_orbital": {"eV": 6.5, "percent_on_the_guest": 72}, "lowest_empty_orbital": {"eV": 8.47, "percent_on_the_guest": 55}}}}, "HSE06": {"moments_and_shares": "Hirshfeld's and Voronoi's, in our DFT code", "nearest_atoms_of_the_replaced_atom_Å": {"Al": [1.8, 1.8]}, "by_charge": {"+4": {"is_settled": false, "nearest_atoms_Å": {"F": [1.38, 1.39, 1.4, 1.41]}, "guest_off_its_site_Å": 2.07, "largest_move_of_a_host_atom_Å": 1.13, "the_cell's_moment_μB": 0, "highest_filled_orbital": {"eV": 0.34, "percent_on_the_guest": 0}, "lowest_empty_orbital": {"eV": 9.98, "percent_on_the_guest": 2}}, "+2": {"is_settled": false, "nearest_atoms_Å": {"F": [1.35, 1.39]}, "guest_off_its_site_Å": 1.43, "largest_move_of_a_host_atom_Å": 0.68, "the_cell's_moment_μB": 0, "highest_filled_orbital": {"eV": 2.56, "percent_on_the_guest": 51}, "lowest_empty_orbital": {"eV": 9.0, "percent_on_the_guest": 57}}, "+1": {"is_settled": false, "nearest_atoms_Å": {"F": [1.37], "Al": [2.19]}, "guest_off_its_site_Å": 0.88, "largest_move_of_a_host_atom_Å": 0.74, "the_cell's_moment_μB": 1, "moment_on_the_guest_μB": 0.48, "highest_filled_orbital": {"eV": 4.6, "percent_on_the_guest": 54}, "lowest_empty_orbital": {"eV": 7.8, "percent_on_the_guest": 50}}, "0": {"is_settled": false, "nearest_atoms_Å": {"F": [1.59], "Al": [2.06]}, "guest_off_its_site_Å": 0.73, "largest_move_of_a_host_atom_Å": 0.68, "the_cell's_moment_μB": 0, "highest_filled_orbital": {"eV": 5.8, "percent_on_the_guest": 52}, "lowest_empty_orbital": {"eV": 9.36, "percent_on_the_guest": 66}}, "-1": {"is_settled": false, "nearest_atoms_Å": {"Al": [2.01, 2.02]}, "guest_off_its_site_Å": 0.49, "largest_move_of_a_host_atom_Å": 0.38, "the_cell's_moment_μB": 1, "moment_on_the_guest_μB": 0.63, "highest_filled_orbital": {"eV": 7.47, "percent_on_the_guest": 69}, "lowest_empty_orbital": {"eV": 9.92, "percent_on_the_guest": 61}}, "-2": {"is_settled": false, "nearest_atoms_Å": {"Al": [2.01, 2.04, 2.13]}, "guest_off_its_site_Å": 0.72, "largest_move_of_a_host_atom_Å": 0.92, "the_cell's_moment_μB": 0, "highest_filled_orbital": {"eV": 6.6, "percent_on_the_guest": 54}, "lowest_empty_orbital": {"eV": 9.26, "percent_on_the_guest": 58}}, "-3": {"is_settled": false, "nearest_atoms_Å": {"Al": [2.04, 2.07, 2.08, 2.21]}, "guest_off_its_site_Å": 1.01, "largest_move_of_a_host_atom_Å": 0.83, "the_cell's_moment_μB": 1, "moment_on_the_guest_μB": 0.52, "highest_filled_orbital": {"eV": 7.17, "percent_on_the_guest": 62}, "lowest_empty_orbital": {"eV": 9.75, "percent_on_the_guest": 49}}}}, "DD-RSH-CAM": {"moments_and_shares": "Hirshfeld's and Voronoi's, in our DFT code", "nearest_atoms_of_the_replaced_atom_Å": {"Al": [1.77, 1.77]}, "by_charge": {"+4": {"is_settled": false, "nearest_atoms_Å": {"F": [1.36, 1.37, 1.37, 1.39]}, "guest_off_its_site_Å": 1.97, "largest_move_of_a_host_atom_Å": 1.19, "the_cell's_moment_μB": 0, "highest_filled_orbital": {"eV": 0.37, "percent_on_the_guest": 0}, "lowest_empty_orbital": {"eV": 14.89, "percent_on_the_guest": 1}}, "+2": {"is_settled": false, "nearest_atoms_Å": {"F": [1.32, 1.36]}, "guest_off_its_site_Å": 1.32, "largest_move_of_a_host_atom_Å": 0.71, "the_cell's_moment_μB": 0, "highest_filled_orbital": {"eV": 3.75, "percent_on_the_guest": 55}, "lowest_empty_orbital": {"eV": 14.12, "percent_on_the_guest": 58}}, "+1": {"is_settled": false, "nearest_atoms_Å": {"F": [1.35], "Al": [2.2]}, "guest_off_its_site_Å": 0.94, "largest_move_of_a_host_atom_Å": 0.85, "the_cell's_moment_μB": 1, "moment_on_the_guest_μB": 0.49, "highest_filled_orbital": {"eV": 6.01, "percent_on_the_guest": 56}, "lowest_empty_orbital": {"eV": 12.91, "percent_on_the_guest": 49}}, "0": {"is_settled": false, "nearest_atoms_Å": {"F": [1.69], "Al": [2.07, 2.08]}, "guest_off_its_site_Å": 0.75, "largest_move_of_a_host_atom_Å": 0.71, "the_cell's_moment_μB": 0, "highest_filled_orbital": {"eV": 7.28, "percent_on_the_guest": 56}, "lowest_empty_orbital": {"eV": 14.17, "percent_on_the_guest": 65}}, "-1": {"is_settled": false, "nearest_atoms_Å": {"Al": [2.0, 2.0]}, "guest_off_its_site_Å": 0.56, "largest_move_of_a_host_atom_Å": 0.41, "the_cell's_moment_μB": 1, "moment_on_the_guest_μB": 0.64, "highest_filled_orbital": {"eV": 9.26, "percent_on_the_guest": 71}, "lowest_empty_orbital": {"eV": 14.97, "percent_on_the_guest": 58}}, "-2": {"is_settled": false, "nearest_atoms_Å": {"Al": [2.01, 2.04, 2.13]}, "guest_off_its_site_Å": 0.76, "largest_move_of_a_host_atom_Å": 0.95, "the_cell's_moment_μB": 0, "highest_filled_orbital": {"eV": 8.41, "percent_on_the_guest": 57}, "lowest_empty_orbital": {"eV": 14.24, "percent_on_the_guest": 54}}, "-3": {"is_settled": false, "nearest_atoms_Å": {"Al": [2.05, 2.08, 2.09, 2.2]}, "guest_off_its_site_Å": 1.04, "largest_move_of_a_host_atom_Å": 0.87, "the_cell's_moment_μB": 1, "moment_on_the_guest_μB": 0.52, "highest_filled_orbital": {"eV": 8.98, "percent_on_the_guest": 63}, "lowest_empty_orbital": {"eV": 14.49, "percent_on_the_guest": 48}}, "-4": {"is_settled": false, "nearest_atoms_Å": {"Al": [1.99, 2.0, 2.0, 2.01]}, "guest_off_its_site_Å": 0.97, "largest_move_of_a_host_atom_Å": 0.98, "the_cell's_moment_μB": 0, "highest_filled_orbital": {"eV": 10.08, "percent_on_the_guest": 54}, "lowest_empty_orbital": {"eV": 16.07, "percent_on_the_guest": 2}}}}}, "structure": {"host": {"relaxed_in": "r²SCAN", "relaxed_by": "our DFT code", "cell": {"a": 4.884, "c": 12.484}, "sites": [["Al", "6b", 0, 0, 0], ["F", "18e", 0.4135, 0, 0.25]], "starting_structure": "a measured one from the Crystallography Open Database"}, "defect_in_r²SCAN": {"supercell_vectors_Å": [[-4.884, -8.459, 0.0], [-9.768, 0.0, 0.0], [-4.884, -2.82, -8.323]], "the_16_nearest_atoms_from_the_guest_by_charge_Å": {"+4, not settled": [["F", -0.61, 0.33, -1.21], ["F", 0.07, 1.12, 0.85], ["F", -0.74, -1.04, 0.63], ["F", 1.25, -0.51, -0.46], ["Al", 1.05, 0.33, -2.3], ["F", 1.5, 1.77, -1.24], ["Al", -1.96, -2.25, -0.23], ["F", -0.68, -2.76, -1.21], ["F", -0.48, 0.4, 3.13], ["Al", -1.44, 1.64, 2.41], ["F", 0.68, -1.27, -2.94], ["F", -2.94, -1.13, -0.99], ["Al", 1.19, 3.12, -0.08], ["F", 3.19, 0.06, 1.1], ["F", -2.22, 2.37, 1.06], ["F", 2.38, -2.29, 1.09]], "+2, not settled": [["F", 1.16, 0.69, 0.17], ["F", 0.08, -0.69, -1.22], ["Al", -0.96, 0.79, 1.68], ["F", 0.54, -2.36, 0.45], ["Al", -0.82, -2.44, -0.65], ["F", 0.15, -0.26, 2.67], ["F", -1.82, 1.89, 0.54], ["F", 0.32, 2.46, -1.58], ["Al", 1.9, 2.26, -0.74], ["F", 2.27, 0.86, -1.88], ["F", -2.16, -1.73, -1.48], ["F", -2.77, 0.72, -1.56], ["F", -0.21, 2.2, 2.41], ["F", 2.62, -1.62, -1.58], ["Al", 1.92, -0.63, -2.85], ["F", -2.36, 0.46, 2.59]], "+1, not settled": [["F", -0.76, -0.66, 0.98], ["Al", 0.85, 1.97, 0.51], ["Al", 0.84, -1.1, -1.73], ["F", -0.22, -2.37, -0.81], ["F", 1.85, 0.82, 1.5], ["F", -0.61, 1.78, 1.7], ["F", 2.24, -1.37, -0.62], ["F", -0.57, -0.68, -2.75], ["F", -2.57, -1.37, -0.64], ["F", -0.17, 2.93, -0.59], ["Al", -1.64, -2.59, 0.26], ["F", 2.22, 2.1, -0.65], ["Al", -1.63, 0.64, 2.63], ["F", 1.83, 0.14, -2.6], ["F", -2.92, 0.78, 1.42], ["F", -1.14, 1.81, -2.67]], "0, not settled": [["F", -0.86, -0.75, 1.1], ["Al", 0.73, 1.83, 0.64], ["Al", 0.76, -1.2, -1.53], ["F", 1.85, 0.73, 1.67], ["F", -0.21, -2.6, -0.67], ["F", -0.69, 1.79, 1.91], ["F", 2.29, -1.48, -0.53], ["F", -0.62, -0.84, -2.7], ["F", -0.19, 2.96, -0.47], ["F", -2.58, -1.46, -0.55], ["F", 2.19, 2.05, -0.49], ["F", 1.79, 0.02, -2.5], ["Al", -1.61, -2.6, 0.42], ["Al", -1.63, 0.51, 2.7], ["F", -1.16, 1.71, -2.53], ["F", -2.63, 2.11, -0.5]], "-1, not settled": [["Al", 0.84, 1.49, 1.07], ["Al", 0.84, -1.49, -1.07], ["F", -1.02, -1.37, 2.04], ["F", -1.02, 1.37, -2.04], ["F", -0.52, -1.32, -2.37], ["F", -0.52, 1.32, 2.37], ["F", -0.05, -2.79, -0.03], ["F", -0.05, 2.79, 0.03], ["F", 1.92, 0.35, 2.11], ["F", 1.92, -0.35, -2.11], ["F", 2.38, 1.79, 0.04], ["F", 2.38, -1.79, -0.04], ["F", -2.53, -1.8, 0.01], ["F", -2.53, 1.8, -0.01], ["Al", -1.48, -2.83, 1.03], ["Al", -1.48, 2.83, -1.03]], "-2, not settled": [["Al", 0.93, -1.86, -0.42], ["Al", 0.98, 1.01, 1.59], ["Al", -1.12, -0.39, -2.07], ["Al", -1.11, 2.19, -0.31], ["F", -1.13, 1.44, -1.97], ["F", 2.13, -0.81, -1.44], ["F", -0.47, -2.09, -1.67], ["F", 0.28, 2.6, 0.84], ["F", -2.37, 1.31, 0.73], ["F", -0.4, 0.68, 2.81], ["F", 2.57, 1.3, 0.66], ["F", 0.06, -3.03, 0.71], ["F", -2.74, -0.77, -1.32], ["F", -2.38, -2.23, 0.74], ["F", 2.04, -0.13, 2.68], ["F", 2.45, -2.24, 0.67]], "-3, not settled": [["Al", 0.99, 0.91, 1.55], ["Al", -1.0, -0.36, -1.8], ["Al", 0.9, -1.84, -0.42], ["Al", -0.95, 2.0, -0.21], ["F", -1.36, 1.39, -1.87], ["F", -0.53, -2.1, -1.7], ["F", 0.37, 2.61, 0.84], ["F", 2.2, -0.93, -1.46], ["F", -2.41, 1.34, 0.75], ["F", -0.41, 0.61, 2.84], ["F", 2.62, 1.26, 0.69], ["F", 0.03, -3.08, 0.68], ["F", -2.73, -0.83, -1.39], ["F", 2.0, -0.28, 2.59], ["F", 0.07, -0.17, -3.33], ["F", -2.4, -2.28, 0.67]]}}}, "notes": {"on all the methods": ["Charges from +4 to −4 were calculated, in a supercell of 64 atoms whose images lie 9.8 Å apart. There, at one mean-value k-point, away from Γ, VASP relaxed 52 defect structures with PBEsol, and then, with r²SCAN, the best at each charge that the defect held. A relaxation stops, often at its first step in the second functional, once it is predicted to gain under 4 meV more in the first or 8 meV in the second (16 after its first step), and that gain is counted. One that runs out of steps may have up to 50 meV left. The size correction (after Kumagai and Oba) uses a static permittivity of 4.7 to 5.0 by axis.", "Only the nearest neighbours are listed, so longer bonds may be left out.", "Every value leaves out spin–orbit coupling, which in r²SCAN hardly changes the host's gap.", "The host was relaxed with its symmetry kept. On a coarser k-mesh that both codes took, VASP's gap with the supercell's PAW files differs from our DFT code's in HSE06 by −0.041 eV (−0.4%), and in DD-RSH-CAM by −0.172 eV (−1.1%). The conduction-band bottom is set by our DFT code's gap, so depths below it from VASP's cells would change by as much against VASP's own.", "DD-RSH-CAM's share of exact exchange comes from the electronic permittivity in r²SCAN, and wasn't made self-consistent. Fitted to the screening in the random-phase approximation on r²SCAN's bands, its inverse range is 1.55 Å⁻¹.", "The search can miss a lower structure. In the quickest 59 settled defects of a random sample, twelve further random starting structures at each charge that they held lowered the least energy at some Fermi level by over 0.1 eV in 8, in r²SCAN's first supercell, and by up to 1.3 eV (26% of that gap). This record's search had no such random structures.", "To scale any error here, 0.1 eV is 0.95% of this crystal's gap in HSE06. The tests and other runs of ours that the methods' notes cite mostly used earlier builds of the programs."], "on r²SCAN": ["The band edges are HSE06's, by our DFT code, 10.5 eV apart, with the top placed by VASP. Aligned by the mean electrostatic potential, HSE06's valence-band top lies 1.18 eV below r²SCAN's, and its conduction-band bottom 0.26 eV above r²SCAN's, whose gap is 9.08 eV with the supercell's settings. Unless it is said below, a deep level stays put while those edges move, so its depth changes by that edge's shift.", "The defect's levels aren't settled, since at a charge of +4 a rearrangement reached the far half of the cell. Started from the same rearrangement, the perfect supercell gains nothing that matters in PBEsol, so the rearrangement is the defect's own, and reaches too far for this cell.", "The study goes on without counting those runs of the defect, so none of the numbers below is settled. As the Fermi level rises through the gap, the defect's charge goes from +4 to +2, then +1, then 0, then −1, then −2, then −3. (+4/+2) lies 3.82 eV above the valence-band top and 6.70 eV below the conduction-band bottom. It takes more than one electron at once (negative U), and there the charge +3 lies 0.91 eV higher. (+2/+1) lies 5.51 eV above the valence-band top and 5.00 eV below the conduction-band bottom. (+1/0) lies 6.52 eV above the valence-band top and 4.00 eV below the conduction-band bottom. (0/−1) lies 8.03 eV above the valence-band top and 2.49 eV below the conduction-band bottom. (−1/−2) lies 9.68 eV above the valence-band top and 0.83 eV below the conduction-band bottom. (−2/−3) lies 9.74 eV above the valence-band top and 0.78 eV below the conduction-band bottom.", "At a charge of −3, with one unpaired electron and 76% of the atoms' spin on one B, it has 4 Al at 2.06 to 2.22 Å, where F had 2 Al at 1.80 Å, and lies 1.0 Å off the site, and one Al atom has moved 0.8 Å towards the defect's site. At a charge of −2, it has 4 Al at 2.12 to 2.48 Å, where F had 2 Al at 1.80 Å, and lies 1.1 Å off the site, and 3 F atoms have moved 0.6 to 0.8 Å away from the defect's site. At a charge of −1, with one unpaired electron and 83% of the atoms' spin on one B, it has 2 Al at 2.02 Å, where F had 2 Al at 1.80 Å, and lies 0.5 Å off the site. At a charge of 0, it has 1 F at 1.58 Å, where F had 2 Al at 1.80 Å (of which 2 Al are now 2.08 Å away), and lies 0.7 Å off the site. At a charge of +1, with one unpaired electron and 61% of the atoms' spin on one B, it has 1 F at 1.40 Å, where F had 2 Al at 1.80 Å (of which 2 Al are now 2.21 Å away), and lies 0.9 Å off the site, and one F atom has moved 0.7 Å towards the defect's site.", "Formation energy, not settled: 4.63 eV with the Fermi level in mid-gap (−13.53 eV at the valence-band top and 2.04 eV at the conduction-band bottom), under the conditions of growth that favour the defect most, with chemical potentials, counted from the elements at 0 K, of 0.00 eV for B and −5.10 eV for F, in equilibrium with elemental B and solid Al₂₃B₅₀ from the Materials Project. Where the energy is below zero, the defect would form until it had moved the Fermi level.", "At a charge of +1 the defect can capture a hole from the valence-band top, which frees 5.51 eV. Its luminescence isn't settled, since its levels aren't, so these numbers are only for information. The atoms then rearrange, by 9.4 amu^½ Å in mass-weighted distance, and give 3.17 eV to phonons, so the emission peaks at 2.34 eV. Of that relaxation, 0.94 eV is the correction for the cell's size, mostly for the ions' polarisation beyond it. The motion and its forces are only those within the cell. An atom moves by 1.5 Å or more, even to the nearest copy of the final structure. By the forces that set off that motion, the phonons' mean energy is 72 meV, and so the Huang–Rhys factor is 44. That makes the band 1.13 eV wide at half its height in the cold, and 1.20 eV at 300 K. The two states' parabolas cross 0.43 eV up, which is the classical barrier to capture without light. Any error in HSE06's gap passes into these energies.", "At a charge of +4 at least one starting structure didn't settle, or moved atoms too far out for this cell, and is left out. The spin isn't settled, since with two unpaired electrons the charge of −2 lies only about 0.04 eV higher than with none.", "These further numbers aren't settled. Another state at a charge of +4 isn't counted, since a rearrangement reached the far half of the cell. If it is counted, then by r²SCAN's own states, at +4, +3, +2, +1, 0, −1, −2, −3 and −4, (+4/+2) lies 4.07 eV above the valence-band top.", "The chemical potentials rest on energies at 0 K in r²SCAN, by our DFT code, of the elements, the host and any competing phases, each relaxed within its symmetry and searched for lower magnetic states in small cells. Those phases were picked from lists of known and predicted crystals by earlier calculations and learned potentials' estimates, so one may have been missed. Unmeasured cells that seem to be only the host with a little of the guest weren't counted.", "The potentials depend on a compound of which our lists have no measured structure. If it isn't really so stable, the defect would usually cost less."], "on HSE06": ["The defect's levels aren't settled, since at a charge of +4 a rearrangement reached the far half of the cell. Started from the same rearrangement, the perfect supercell gains nothing that matters in PBEsol, so the rearrangement is the defect's own, and reaches too far for this cell. The study goes on without counting those runs of the defect, so none of the numbers below is settled.", "Our DFT code then relaxed the perfect cell and twelve of the defect's structures in HSE06, on the same lattice. The perfect cell's atoms moved by up to 0.01 Å, which gained 0.02 eV, and the defect's structures were given the same moves beforehand. The valence-band top and the gap of 10.54 eV are HSE06's by our DFT code for the crystal's own cell, whose atoms were relaxed likewise, but on a k-mesh and with its symmetry kept. That widened the gap by 0.03 eV.", "At each structure's end our DFT code searched for a lower electronic state, with the net spin free. The atoms were held in that search, so it can miss a state that is lower only once they have moved. At a charge of −2 the state that counts is that search's, with no net spin, and lies 0.28 eV below the state with two unpaired electrons from which the search began, which is part of its gain on relaxing.", "At a charge of −2 the defect was also relaxed from the structure and spin that it has in DD-RSH-CAM, which gave no clearly lower state that it holds tightly.", "As the Fermi level rises through the gap, the defect's charge goes from +4 to +2, then +1, then 0, then −1, then −2, then −3. (+4/+2) lies 4.06 eV above the valence-band top and 6.48 eV below the conduction-band bottom. It takes more than one electron at once (negative U), and there the charge +3 lies 1.02 eV higher. (+2/+1) lies 5.79 eV above the valence-band top and 4.75 eV below the conduction-band bottom. (+1/0) lies 6.43 eV above the valence-band top and 4.12 eV below the conduction-band bottom. (0/−1) lies 8.18 eV above the valence-band top and 2.37 eV below the conduction-band bottom. (−1/−2) lies 9.32 eV above the valence-band top and 1.22 eV below the conduction-band bottom. (−2/−3) lies 9.77 eV above the valence-band top and 0.77 eV below the conduction-band bottom.", "Counting from the valence-band top, the study from r²SCAN's energies, in HSE06's gap of 10.52 eV on r²SCAN's structure, has (+4/+2) at 3.82 eV; (+2/+1) at 5.51 eV; (+1/0) at 6.52 eV; (0/−1) at 8.03 eV; (−1/−2) at 9.68 eV; (−2/−3) at 9.74 eV.", "At a charge of −3, with one unpaired electron and 52% of the atoms' spin on one B, it has 4 Al at 2.04 to 2.21 Å, where F had 2 Al at 1.80 Å, and lies 1.0 Å off the site, and one Al atom has moved 0.8 Å towards the defect's site. At a charge of −2, it has 3 Al at 2.01 to 2.13 Å, where F had 2 Al at 1.80 Å, and lies 0.7 Å off the site, and one Al atom has moved 0.9 Å towards the defect's site. At a charge of −1, with one unpaired electron and 64% of the atoms' spin on one B, it has 2 Al at 2.01 Å, where F had 2 Al at 1.80 Å, and lies 0.5 Å off the site. At a charge of 0, it has 1 F at 1.59 Å, where F had 2 Al at 1.80 Å (of which 2 Al are now 2.07 Å away), and lies 0.7 Å off the site. At a charge of +1, with one unpaired electron and 48% of the atoms' spin on one B, it has 1 F at 1.37 Å, where F had 2 Al at 1.80 Å (of which 2 Al are now 2.20 Å away), and lies 0.9 Å off the site, and one F atom has moved 0.7 Å towards the defect's site.", "The defect's own relaxation in HSE06 gained 0.05 eV at +4, 0.03 eV at +3, 0.02 eV at +2, 0.03 eV at +1, 0.01 eV at 0, 0.01 eV at −1, 0.31 eV at −2, 0.03 eV at −3 and 0.03 eV at −4.", "At a charge of +1 the defect can capture a hole from the valence-band top, which frees 5.79 eV. Its luminescence isn't settled, since its levels aren't, so these numbers are only for information. The atoms then rearrange, by 9.7 amu^½ Å in mass-weighted distance, and give 3.50 eV to phonons, so the emission peaks at 2.29 eV. Of that relaxation, 0.99 eV is the correction for the cell's size, mostly for the ions' polarisation beyond it. The motion and its forces are only those within the cell. An atom moves by 1.5 Å or more, even to the nearest copy of the final structure. By the forces that set off that motion, the phonons' mean energy is 74 meV, and so the Huang–Rhys factor is 47. That makes the band 1.20 eV wide at half its height in the cold, and 1.27 eV at 300 K. The two states' parabolas cross 0.38 eV up, which is the classical barrier to capture without light. Any error in HSE06's gap passes into these energies.", "At a charge of +4 at least one starting structure didn't settle, or moved atoms too far out for this cell, and is left out.", "These further numbers aren't settled. Another state at a charge of +4 isn't counted, since a rearrangement reached the far half of the cell before the hybrid's own relaxation. If it is counted, then by HSE06's own states, at +4, +3, +2, +1, 0, −1, −2, −3 and −4, (+4/+2) lies 4.19 eV above the valence-band top."], "on DD-RSH-CAM": ["The defect's levels aren't settled, since at a charge of +4 a rearrangement reached the far half of the cell. Started from the same rearrangement, the perfect supercell gains nothing that matters in PBEsol, so the rearrangement is the defect's own, and reaches too far for this cell. The study goes on without counting those runs of the defect, so none of the numbers below is settled.", "Our DFT code then relaxed the perfect cell and twelve of the defect's structures in DD-RSH-CAM, on the same lattice. The perfect cell's atoms moved by up to 0.14 Å, which gained 0.98 eV, and the defect's structures were given the same moves beforehand. The valence-band top and the gap of 15.53 eV are DD-RSH-CAM's by our DFT code for the crystal's own cell, whose atoms were relaxed likewise, but on a k-mesh and with its symmetry kept. That widened the gap by 0.12 eV. DD-RSH-CAM's share of exact exchange falls from 100% at short range to 51% at long range, which is the inverse of the crystal's electronic permittivity, and is half way between at 0.3 Å.", "At each structure's end our DFT code searched for a lower electronic state, with the net spin free. The atoms were held in that search, so it can miss a state that is lower only once they have moved. At a charge of −2 the state that counts is that search's, with opposed moments and no net spin, and lies 0.18 eV below the state with two unpaired electrons from which the search began, which is part of its gain on relaxing.", "At a charge of −2 the defect was also relaxed from the structure and spin that it has in HSE06, which gave no clearly lower state that it holds tightly.", "As the Fermi level rises through the gap, the defect's charge goes from +4 to +2, then +1, then 0, then −1, then −2, then −3, then −4. (+4/+2) lies 7.39 eV above the valence-band top and 8.14 eV below the conduction-band bottom. It takes more than one electron at once (negative U), and there the charge +3 lies 1.23 eV higher. (+2/+1) lies 9.20 eV above the valence-band top and 6.33 eV below the conduction-band bottom. (+1/0) lies 9.93 eV above the valence-band top and 5.59 eV below the conduction-band bottom. (0/−1) lies 11.37 eV above the valence-band top and 4.16 eV below the conduction-band bottom. (−1/−2) lies 13.01 eV above the valence-band top and 2.52 eV below the conduction-band bottom. (−2/−3) lies 13.19 eV above the valence-band top and 2.34 eV below the conduction-band bottom. (−3/−4) lies 14.78 eV above the valence-band top and 0.75 eV below the conduction-band bottom.", "Counting from the valence-band top, the study from r²SCAN's energies, in HSE06's gap of 10.5 eV, has (+4/+2) at 3.82 eV; (+2/+1) at 5.51 eV; (+1/0) at 6.52 eV; (0/−1) at 8.03 eV; (−1/−2) at 9.68 eV; (−2/−3) at 9.74 eV. That puts (+4/+2) 6.70 eV, (+2/+1) 5.00 eV, (+1/0) 4.00 eV, (0/−1) 2.49 eV, (−1/−2) 0.83 eV and (−2/−3) 0.78 eV below HSE06's conduction-band bottom.", "At a charge of −4, it has 4 Al at 2.00 Å, where F had 2 Al at 1.77 Å, and lies 1.0 Å off the site, and 2 Al atoms have moved 0.9 to 1.0 Å towards the defect's site. At a charge of −3, with one unpaired electron and 52% of the atoms' spin on one B, it has 4 Al at 2.05 to 2.20 Å, where F had 2 Al at 1.77 Å, and lies 1.0 Å off the site, and one Al atom has moved 0.9 Å towards the defect's site. At a charge of −2, it has 3 Al at 2.01 to 2.13 Å, where F had 2 Al at 1.77 Å, and lies 0.8 Å off the site, and one Al atom has moved 1.0 Å towards the defect's site. At a charge of −1, with one unpaired electron and 64% of the atoms' spin on one B, it has 2 Al at 2.00 Å, where F had 2 Al at 1.77 Å, and lies 0.6 Å off the site. At a charge of 0, it has 1 F at 1.69 Å, where F had 2 Al at 1.77 Å (of which 2 Al are now 2.08 Å away), and lies 0.8 Å off the site, and 3 F atoms have moved 0.5 to 0.7 Å off their sites.", "The defect's own relaxation in DD-RSH-CAM gained 1.51 eV at +4, 0.70 eV at +3, 0.49 eV at +2, 0.58 eV at +1, 0.19 eV at 0, 0.09 eV at −1, 0.43 eV at −2, 0.39 eV at −3 and 0.58 eV at −4.", "At a charge of +1 the defect can capture a hole from the valence-band top, which frees 9.20 eV. Its luminescence isn't settled, since its levels aren't, so these numbers are only for information. The atoms then rearrange, by 10.6 amu^½ Å in mass-weighted distance, and give 3.90 eV to phonons, so the emission peaks at 5.29 eV. Of that relaxation, 1.06 eV is the correction for the cell's size, mostly for the ions' polarisation beyond it. The motion and its forces are only those within the cell. An atom moves by 1.5 Å or more, even to the nearest copy of the final structure. By the forces that set off that motion, the phonons' mean energy is 80 meV, and so the Huang–Rhys factor is 49. That makes the band 1.32 eV wide at half its height in the cold, and 1.38 eV at 300 K. The two states' parabolas cross 1.8 eV up, which is the classical barrier to capture without light. Any error in DD-RSH-CAM's gap passes into these energies.", "At a charge of +4 at least one starting structure didn't settle, or moved atoms too far out for this cell, and is left out.", "These further numbers aren't settled. Another state at a charge of +4 isn't counted, since a rearrangement reached the far half of the cell before the hybrid's own relaxation. If it is counted, then by DD-RSH-CAM's own states, at +4, +3, +2, +1, 0, −1, −2, −3 and −4, (+4/+2) lies 7.60 eV above the valence-band top."]}, "run_times": ["HSE06 single point, with a search for lower states, in our DFT code, 2 runs (64 atoms): 93 to 109 s each on 8 vCPUs (AMD EPYC).", "HSE06 relaxation, with a search for lower states, in our DFT code, 3 runs (64 atoms): 100 to 1,089 s each on 8 vCPUs (AMD EPYC, Intel Xeon).", "HSE06 band edges of the host in our DFT code (8 atoms): 6 s on 16 vCPUs (AMD EPYC).", "HSE06 relaxation of the host's own cell in our DFT code (8 atoms): 19 s on 8 vCPUs (AMD EPYC).", "HSE06 band edges of the host in our DFT code (8 atoms): 10 s on 8 vCPUs (AMD EPYC).", "HSE06 relaxation, with a search for lower states, in our DFT code, 11 runs (64 atoms): 11 to 38 s each on one H200.", "DD-RSH-CAM single point, with a search for lower states, in our DFT code, 2 runs (64 atoms): 109 to 190 s each on 8 vCPUs (AMD EPYC).", "DD-RSH-CAM relaxation, with a search for lower states, in our DFT code, 4 runs (64 atoms): 182 to 1,686 s each on 8 vCPUs (AMD EPYC, Intel Xeon).", "DD-RSH-CAM band edges of the host in our DFT code (8 atoms): 11 s on 16 vCPUs (AMD EPYC).", "DD-RSH-CAM relaxation of the host's own cell in our DFT code (8 atoms): 32 s on 8 vCPUs (AMD EPYC).", "DD-RSH-CAM band edges of the host in our DFT code (8 atoms): 18 s on 8 vCPUs (AMD EPYC).", "DD-RSH-CAM relaxation, with a search for lower states, in our DFT code, 11 runs (64 atoms): 18 to 46 s each on one H200."]}